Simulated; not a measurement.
{"formula": "ZrP2O7", "space_group": "Pnnm", "property": "point defect", "of": {"defect": "Sc on Zr's site"}, "method": {"name": "HSE06 supercell at one k-point, with the atoms held where r²SCAN left them after a search in PBEsol, and corrected for its size", "program": "VASP 6.6.1, with our DFT code for the band gap and the permittivities, and pydefect 0.10.1 for the correction", "known_error": "Only two deep acceptors' levels were checked, which were 0.06 and 0.13 eV deeper than measured; it binds localised holes less deeply than our study in r²SCAN, by up to 2 eV in the widest gaps."}, "notes": ["Charges from +1 to −1 were calculated, in a supercell of 80 atoms whose images lie 10.9 Å apart. There, at one mean-value k-point, away from Γ, VASP relaxed ten defect structures with PBEsol, and then, with r²SCAN, the best at each charge that the defect held. A relaxation stops, often at its first step in the second functional, once it is predicted to gain under 4 meV more in the first or 8 meV in the second, and that gain is counted. One that runs out of steps may have up to 50 meV left. The size correction (after Kumagai and Oba) uses a static permittivity of 7.8 to 8.3 by axis.", "Where Sc has a partly filled d or f shell, its levels are less sure, since its structures and spins come from semilocal functionals, and a hybrid too can misplace such a shell.", "Only the nearest neighbours are listed, so longer bonds may be left out.", "The remaining notes are on the crystal's structure and ground state.", "A real form can lie above another if it is made at high pressure or temperature. DFT can also misrank two forms, as r²SCAN puts rutile above anatase, and hcp Co above bcc.", "The gap in r²SCAN is typically 20 to 30% too narrow, by our tests."], "caution": "Some of these results are doubtful; see the notes after them.", "structure": {"cell": {"a": 6.797, "b": 8.482, "c": 5.442}, "sites": [["Zr", "2a", 0, 0, 0], ["P", "4g", 0.1889, 0.3932, 0], ["O", "2c", 0, 0.5, 0], ["O", "4g", 0.1189, 0.2242, 0], ["O", "8h", 0.198, 0.933, 0.2691]], "relaxed_in": "r²SCAN", "starting_structure": "a measured one from the Crystallography Open Database"}, "values": {"host_band_gap_eV": 6.07, "stable_charges": [0, -1], "further_charges_may_be_stable": true, "transition_levels": [{"charges": "0/-1", "above_valence_band_eV": 0.65, "below_conduction_band_eV": 5.42}]}, "ground_state": {"method": "r²SCAN", "program": "our DFT code", "energy_above_hull_meV_per_atom": 19, "magnetic_order": "none"}, "notes_on_the_results": {"notes": ["The perfect crystal gains by a distortion that a defect or a carrier set off in another calculation, so it is probably unstable at 0 K, and these numbers are for the undistorted form.", "VASP then ran HSE06 on three of the defect's structures and on the perfect cell, with the atoms held. Those are the states that were stable in r²SCAN or might become so, with any other spin that lay lowest in PBEsol but that neither of the two could hold, and the hybrid hasn't tested any other charge. The valence-band top is the perfect cell's highest level, moved by r²SCAN's step from its k-point to the true top, and the gap of 6.1 eV is HSE06's by our DFT code.", "As the Fermi level rises through the gap, the defect's charge goes from 0 to −1. (0/−1) lies 0.65 eV above the valence-band top and 5.42 eV below the conduction-band bottom. No positive state was found to be stable in the gap (but no starting structure put a second hole into the first one's distortion).", "Counting from the valence-band top, the study from r²SCAN's energies, in the same gap, has (0/−1) at 1.71 eV. That study's energy at a charge of 0 isn't plain r²SCAN's, whose self-interaction tends to spread a carrier. The trapped hole's energy is taken from its orbital, as calculated in the same structure without that carrier.", "At a charge of −1, it has 6 O at 2.09 Å, where Zr had 6 O at 2.07 Å. At a charge of 0, with one unpaired electron and 66% of the atoms' spin on one O, it has 6 O at 2.02 to 2.35 Å, where Zr had 6 O at 2.07 Å.", "With self-interaction taken out, the study in r²SCAN traps a hole 1.71 eV from the valence-band top, at a charge of 0. Methods can differ by half an eV or more on such a carrier, even on one structure.", "HSE06 often makes so wide a gap too narrow, by a few tenths of an eV or, in the widest, by over 2 eV, so levels may lie further from one edge or both than is given, and one just inside the true gap may be missed.", "The remaining notes are on the crystal's structure and ground state.", "Its volume ends 6% larger than in the measured structure from which it began, which is beyond the usual error.", "The crystal lies 19 meV per atom above another structure of this formula, one built by analogy with a form of HfP₂O₇, in space group P2_1/c."]}, "run_times": {"this_property": ["Our DFT code, r²SCAN single point (20 atoms, 36 k-points): 9 s on 4 vCPUs (Intel Xeon).", "Our DFT code, HSE06 single point with band energies (20 atoms, 24 k-points, bands at 3 k-points): 65 s on 16 vCPUs (Intel Xeon).", "Our DFT code, r²SCAN single point with band energies (20 atoms, 90 k-points, bands at 4 k-points): 20 s on 4 vCPUs (Intel Xeon).", "Our DFT code, r²SCAN DFPT Γ-point phonons, permittivity and Born charges with their ground state (20 atoms, 36 k-points, further k-points of its own for the field's response): 35 s on 16 vCPUs (AMD EPYC).", "pydefect, finite-size charge corrections, 17 runs: 2 to 4 s each on 4 vCPUs (AMD EPYC), summing to 46 s.", "Its runs, timed or not, include those on the perfect crystal, and the semilocal search for the defect's structures."]}}